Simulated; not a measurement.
{"formula": "La9Sb5O5", "space_group": "P4/n", "property": "Bader charges", "method": {"name": "r²SCAN+rVV10, with Bader's analysis of the density", "program": "our DFT code", "known_error": "In our tests on over 100 crystals, our DFT code's and VASP's mean charges of an element differed by 0.01 e in the median, and by about 0.3 e at most, in perchlorates, where our DFT code's match a calculation with all the electrons."}, "notes": ["Sites are numbered by element in the order of the structure's list, and are given only where an element's atoms differ by 0.05 e or more.", "A Bader charge is not an oxidation state: in a salt it's usually smaller, and in an alloy it also counts how the atoms share the space.", "Our own script averages the atoms' charges, and gives any maximum of the density on a bond between two like atoms of a non-metal or metalloid to those atoms.", "Electrons between the atoms, as in an electride, count as an atom's unless the density has a maximum there.", "The values leave out spin–orbit coupling."], "values": {"mean_charges_e": {"La": 1.75, "Sb": -1.75, "O": -1.39}, "charges_of_unlike_sites_e": {"La1": 1.63, "La2": 1.89, "La3": 1.63}, "mean_basin_volumes_Å3": {"La": 22.8, "Sb": 46.2, "O": 14.4}}, "structure": {"origin_choice": 2, "cell": {"a": 10.423, "c": 9.357}, "sites": [["La", "2c", 0.25, 0.25, 0.169], ["La", "8g", 0.0225, 0.1695, 0.5019], ["La", "8g", 0.0467, 0.6466, 0.1561], ["Sb", "2c", 0.25, 0.25, 0.8085], ["Sb", "8g", 0.0526, 0.6524, 0.7977], ["O", "2c", 0.25, 0.25, 0.4268], ["O", "8g", 0.026, 0.6287, 0.4094]], "relaxed_in": "r²SCAN+rVV10", "starting_structure": "a measured one from the Crystallography Open Database"}, "ground_state": {"method": "r²SCAN+rVV10", "program": "our DFT code", "energy_above_hull_meV_per_atom": 0, "magnetic_order": "none"}, "run_times": {"this_property": ["Our DFT code, r²SCAN+rVV10 single point with Bader charges (38 atoms, 96 k-points): 65 s on 16 vCPUs (AMD EPYC)."]}}